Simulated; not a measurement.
{"formula": "VMnNi2", "space_group": "P4/mmm", "property": "orbital make-up of the electronic states", "method": {"name": "r²SCAN, with Löwdin's projections of the states", "program": "our DFT code", "known_error": "In our tests on 61 crystals, our DFT code and VASP agreed within 0.05 eV on a centre and 1 point on a share nine times in ten, but another choice of orbitals often changes a share by 10 to 60% of itself, and typically moves a centre by 0.1 eV, or by 0.3 for an early metal's d and 0.7 for a metal's p."}, "notes": ["Our DFT code projects the states on free atoms' orbitals, made orthogonal by Löwdin's method, and our own script averages over energy, so counts and shares are approximate.", "A shell's centre is the mean energy of the middle 80% of its filled states, over all its element's atoms, and its marks are the means around their 10% and 90% points. Its count includes its share of the bonds, so a formally empty shell has one too.", "Energies are from the Fermi level, and states are counted down to −12 eV, or −17 for V 3d. A shell may have gaps between its marks, so its centre is a mean and needn't be a level. Weight in a distant band can pull a mark far out, and the centre too.", "Densities of states are of both spins, and are converged to about 5%, except beside narrow peaks and in dips. Those at the Fermi level are averaged over about 0.1 eV, so beside a steep edge they take in its tail.", "The rest of the states lies in shells that aren't named, such as most elements' outer s, or in no orbital, as between the atoms. Most metals' empty p shells aren't projected on, so their neighbours' counts and shares take in part of that weight.", "The remaining notes are on the crystal's structure and ground state.", "r²SCAN can give a metal moments that are too large, or that the real one lacks, and can choose the wrong order."], "structure": {"cell": {"a": 3.574, "c": 3.659}, "sites": [["V", "1a", 0, 0, 0], ["Mn", "1c", 0.5, 0.5, 0], ["Ni", "2e", 0, 0.5, 0.5]], "relaxed_in": "r²SCAN", "starting_structure": "a calculated one from the Alexandria database"}, "values": {"filled_shells": {"V 3d": {"electrons_per_atom": 3.9, "centre_eV": -2.35, "lower_mark_eV": -4.5, "upper_mark_eV": -0.5}, "Mn 3d": {"electrons_per_atom": 5.8, "centre_eV": -2.73, "lower_mark_eV": -4.5, "upper_mark_eV": -0.9}, "Ni 3d": {"electrons_per_atom": 8.8, "centre_eV": -2.37, "lower_mark_eV": -4.0, "upper_mark_eV": -1.0}}, "states_at_the_fermi_level_per_eV_per_atom": 0.38, "mean_states_per_eV_per_atom_in_ranges_from_the_fermi_level": {"−1.5 to 0 eV": 1.16, "−0.3 to 0 eV": 0.36, "0 to 0.3 eV": 0.52, "0 to 1.5 eV": 0.87}, "shares_at_the_fermi_level_percent": {"V 3d": 45, "Ni 3d": 34, "Mn 3d": 12, "the rest": 8}, "states_at_the_fermi_level_per_eV_per_atom_of_its_element": {"V 3d": 0.68, "Mn 3d": 0.18, "Ni 3d": 0.26}}, "ground_state": {"method": "r²SCAN", "program": "our DFT code", "energy_above_hull_meV_per_atom": 0, "magnetic_order": "ferrimagnetic"}, "notes_on_the_results": {"notes": ["Within 1.5 eV of the Fermi level the density of states, per eV and atom and averaged over about 0.1 eV, is highest (1.85) at −1.40 eV. Within 1.5 eV of the Fermi level it is lowest (0.36) at −0.10 eV."]}, "run_times": {"this_property": ["Our DFT code, r²SCAN single point with density of states (4 atoms, 10×10×10 k-mesh, 18×18×18 k-mesh for the density of states, spin-polarised): 69 s on 4 vCPUs (AMD EPYC)."]}}